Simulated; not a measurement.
{"material": "SrSnO₃/KNbO₃ on SrSnO₃(001)", "family": "junctions of perovskite oxides", "design": {"substrate": "SrSnO3", "face": "001", "first": "SrSnO3", "second": "KNbO3"}, "junction": "SrSnO₃/KNbO₃ on SrSnO₃(001)", "structure": "perovskite", "substrate": "SrSnO₃", "face": "(001)", "method": {"program": "dft", "version": "0.2.0 for most permittivities and relaxations of superlattices", "settings": "PAW at 520 eV. Each layer is relaxed in r²SCAN as a strained bulk crystal. Its band edges are those of a dielectric-dependent hybrid, which is PBE0 with its share of exact exchange set once to the inverse of the layer's electronic permittivity in r²SCAN. r²SCAN adds the shifts from a finer k-mesh and from spin–orbit coupling. The potentials at the atoms of an r²SCAN superlattice line up the two layers, whose middles are held while the interfaces relax, and the barriers are the mean of its two interfaces'."}, "check_against_measurements": {"summary": "The barrier for holes was compared with five measured junctions (Schafranek et al., 2011; Treske et al., 2015; Baniecki et al., 2017; Kim et al., 2019; Hoffmann et al., 2026), which are too few for a verdict. Two of the five are photoemission values that their authors think 0.3 and 0.4 eV too small, and two more junctions were left out since laboratories disagree. Its mean error was 0.58 eV in a value, more than the measured values' mean size of 0.34 eV, and 0.43 eV in a change between two junctions, which beats predicting no change (0.73 eV) only through one of the five. Two barriers calculated as 1.1 eV were measured as 0.16 and 0.30 eV, and one calculated as −0.54 eV as 0.15 eV. HSE06, which hadn't been chosen beforehand, did better on the same five, with 0.37 eV in a value and 0.16 eV in a change. The barrier for electrons did worse than predicting no change, with a mean error of 1.2 eV on six junctions, whose values were derived from valence offsets and gaps, or from tunnelling fits that their authors call underestimates (Kim et al., 2017 and 2019; Cho et al., 2021). Alloys and the gaps are unchecked.", "properties": {"barrier for holes": {"bar": "missed, with too few cases, an error in a change of 0.43 eV, against a bar of 0.35 and 0.73 for predicting no change, and an error in a value of 0.58 eV, against a bar of 0.17", "least_change_taken_as_resolved": "0.75 eV"}}, "failed": {"barrier for electrons": "an error in a change of 0.83 eV, against a bar of 0.13 and 0.27 for predicting no change"}}, "warnings": "An alloy is one small ordered cell, the interfaces are undoped, and the atoms don't vibrate. Whether a layer could be grown, or would relax its strain, separate or take another structure, is untested. Each bulk layer keeps a centre of inversion, so a ferroelectric is calculated unpolarised. The superlattice's free planes can polarise. In five junctions with a titanate, barring their moves in the plane changed the r²SCAN line-up by up to 0.05 eV. Relaxed in the DFT code's r²SCAN, eleven alloys' lattice constants lay from 0.1% below to 0.8% above the interpolated ones, so an alloy's strains can be out by that much. Two B cations in equal amounts are in rock-salt order, whose gap may be far from a random alloy's. The layers share an AO plane at one interface and a BO₂ plane at the other, and the barriers are the mean of the two. Those planes leave no charge even where the cations' valences differ, so any electron gas is left out.", "definitions": "The barrier for electrons is the second layer's conduction edge less the first's, and that for holes is the first's valence edge less the second's. Of the four methods, the last is the result, and the only one that the check against measurements speaks of. The substrate only sets the lattice in the plane. Strain is positive under tension, against a lattice that in an alloy is interpolated linearly between calculated ones.", "barriers_from_the_first_layer_into_the_second_eV": {"r²SCAN": {"electrons": -0.623, "holes": -0.14}, "HSE06": {"electrons": -0.541, "holes": -0.261}, "dielectric-dependent hybrid": {"electrons": -0.712, "holes": -0.731}, "that hybrid with spin–orbit coupling": {"electrons": -0.751, "holes": -0.734}}, "calculated_alignment": "straddling (type I)", "layers": [{"material": "SrSnO₃", "is_an_ordered_model_of_an_alloy": false, "strains_along_the_cell_vectors_in_the_plane_percent": [0.0, 0.0], "principal_strains_in_the_plane_percent": [0.0, 0.0], "strain_along_the_growth_percent": -0.06, "mean_bonds_A": {"Sn–O": 2.06}, "mean_B_O_B_angles_degrees": {"in the plane": 158.3, "across the plane": 158.1}, "electronic_permittivity_r2scan": 3.98, "share_of_exact_exchange": 0.251, "orbitals_of_the_edges_r2scan": {"valence": {"O 2p": 0.992, "Sr 4p": 0.006}, "conduction": {"O 2s": 0.236, "O 2p": 0.208, "Sn 5s": 0.456, "Sr 4s": 0.007, "Sr 5s": 0.092}}, "gap_eV": {"r²SCAN": 2.631, "HSE06": 3.542, "dielectric-dependent hybrid": 4.276, "that hybrid with spin–orbit coupling": 4.281}, "structure_before_relaxing_A": {"symbols": ["O", "O", "O", "O", "O", "O", "O", "O", "O", "O", "O", "O", "Sn", "Sn", "Sn", "Sn", "Sr", "Sr", "Sr", "Sr"], "cell": [[5.723, 0.0, 0.0], [0.0, 5.723, 0.0], [0.0, 0.0, 8.094]], "positions": [[1.287675, 1.573825, -0.202339], [4.149175, 1.287675, 0.202339], [1.573825, 4.435325, -0.202339], [4.435325, 4.149175, 0.202339], [0.286166, 0.0, 2.0235], [2.575334, 2.8615, 2.0235], [1.287675, 1.573825, 4.249339], [4.149175, 1.287675, 3.844661], [1.573825, 4.435325, 4.249339], [4.435325, 4.149175, 3.844661], [-0.286166, 0.0, 6.0705], [3.147666, 2.8615, 6.0705], [0.0, 0.0, 0.0], [2.8615, 2.8615, 0.0], [0.0, 0.0, 4.047], [2.8615, 2.8615, 4.047], [2.8615, 0.0, 2.0235], [0.0, 2.8615, 2.0235], [2.8615, 0.0, 6.0705], [0.0, 2.8615, 6.0705]]}, "structure_after_relaxing_A": {"symbols": ["O", "O", "O", "O", "O", "O", "O", "O", "O", "O", "O", "O", "Sn", "Sn", "Sn", "Sn", "Sr", "Sr", "Sr", "Sr"], "cell": [[5.723, 0.0, 0.0], [0.0, 5.723, 0.0], [0.0, 0.0, 8.089537]], "positions": [[1.243903, 1.615774, 7.803698], [4.105403, 1.245726, 0.285839], [1.617597, 4.477274, 7.803698], [4.479097, 4.107226, 0.285839], [0.38416, 0.076092, 2.022384], [2.47734, 2.937592, 2.022384], [1.243903, 1.615774, 4.330608], [4.105403, 1.245726, 3.758929], [1.617597, 4.477274, 4.330608], [4.479097, 4.107226, 3.758929], [5.33884, -0.076092, 6.067153], [3.24566, 2.785408, 6.067153], [0.0, 0.0, -0.0], [2.8615, 2.8615, -0.0], [-0.0, 0.0, 4.044769], [2.8615, 2.8615, 4.044769], [2.892675, -0.151391, 2.022384], [-0.031175, 2.710109, 2.022384], [2.830325, 0.151391, 6.067153], [0.031175, 3.012891, 6.067153]]}}, {"material": "KNbO₃", "is_an_ordered_model_of_an_alloy": false, "strains_along_the_cell_vectors_in_the_plane_percent": [1.26, 1.26], "principal_strains_in_the_plane_percent": [1.26, 1.26], "strain_along_the_growth_percent": -0.46, "mean_bonds_A": {"Nb–O": 2.012}, "mean_B_O_B_angles_degrees": {"in the plane": 180.0, "across the plane": 180.0}, "electronic_permittivity_r2scan": 5.8, "share_of_exact_exchange": 0.172, "orbitals_of_the_edges_r2scan": {"valence": {"O 2p": 1.0}, "conduction": {"Nb 4d": 1.0}}, "gap_eV": {"r²SCAN": 1.868, "HSE06": 2.74, "dielectric-dependent hybrid": 2.834, "that hybrid with spin–orbit coupling": 2.796}, "structure_before_relaxing_A": {"symbols": ["O", "O", "O", "O", "O", "O", "O", "O", "O", "O", "O", "O", "Nb", "Nb", "Nb", "Nb", "K", "K", "K", "K"], "cell": [[5.723, 0.0, 0.0], [0.0, 5.723, 0.0], [0.0, 0.0, 7.932362]], "positions": [[1.287675, 1.573825, -0.198337], [4.149175, 1.287675, 0.198337], [1.573825, 4.435325, -0.198337], [4.435325, 4.149175, 0.198337], [0.286109, 0.0, 1.98309], [2.575391, 2.8615, 1.98309], [1.287675, 1.573825, 4.164518], [4.149175, 1.287675, 3.767844], [1.573825, 4.435325, 4.164518], [4.435325, 4.149175, 3.767844], [-0.286109, 0.0, 5.949271], [3.147609, 2.8615, 5.949271], [0.0, 0.0, 0.0], [2.8615, 2.8615, 0.0], [0.0, 0.0, 3.966181], [2.8615, 2.8615, 3.966181], [2.8615, 0.0, 1.98309], [0.0, 2.8615, 1.98309], [2.8615, 0.0, 5.949271], [0.0, 2.8615, 5.949271]]}, "structure_after_relaxing_A": {"symbols": ["O", "O", "O", "O", "O", "O", "O", "O", "O", "O", "O", "O", "Nb", "Nb", "Nb", "Nb", "K", "K", "K", "K"], "cell": [[5.723, 0.0, 0.0], [0.0, 5.723, 0.0], [0.0, 0.0, 7.955222]], "positions": [[1.430744, 1.430753, 7.954937], [4.292244, 1.430747, 0.000285], [1.430756, 4.292253, 7.954937], [4.292256, 4.292247, 0.000285], [0.000413, -2e-06, 1.988806], [2.861087, 2.861498, 1.988806], [1.430744, 1.430753, 3.977896], [4.292244, 1.430747, 3.977326], [1.430756, 4.292253, 3.977896], [4.292256, 4.292247, 3.977326], [5.722587, 2e-06, 5.966417], [2.861913, 2.861502, 5.966417], [0.0, 0.0, 0.0], [2.8615, 2.8615, 0.0], [0.0, 0.0, 3.977611], [2.8615, 2.8615, 3.977611], [2.861495, -1e-06, 1.988806], [5e-06, 2.861499, 1.988806], [2.861505, 1e-06, 5.966417], [-5e-06, 2.861501, 5.966417]]}}], "superlattice": {"thicknesses_A": {"KNbO₃": 21.9, "SrSnO₃": 26.3}, "atoms_held": [1, 3, 6, 8, 11, 14, 17, 20, 23, 26, 29, 31, 34, 36, 39, 42, 45, 48, 51, 53, 56, 59, 63, 66, 70, 73, 76, 79, 82, 85, 89, 92, 95, 98, 102, 105, 108, 111, 115, 118], "structure_before_relaxing_A": {"symbols": ["O", "O", "O", "O", "O", "O", "O", "O", "O", "O", "O", "O", "O", "O", "O", "O", "O", "O", "O", "O", "O", "O", "O", "O", "O", "O", "O", "O", "O", "O", "O", "O", "O", "Nb", "Nb", "Nb", "Nb", "Nb", "Nb", "Nb", "Nb", "Nb", "Nb", "Nb", "K", "K", "K", "K", "K", "K", "K", "K", "K", "K", "K", "O", "O", "O", "O", "O", "O", "O", "O", "O", "O", "O", "O", "O", "O", "O", "O", "O", "O", "O", "O", "O", "O", "O", "O", "O", "O", "O", "O", "O", "O", "O", "O", "O", "O", "O", "O", "O", "O", "O", "Sn", "Sn", "Sn", "Sn", "Sn", "Sn", "Sn", "Sn", "Sn", "Sn", "Sn", "Sn", "Sn", "Sr", "Sr", "Sr", "Sr", "Sr", "Sr", "Sr", "Sr", "Sr", "Sr", "Sr", "Sr", "Sr"], "cell": [[5.723, 0.0, 0.0], [0.0, 5.723, 0.0], [0.0, 0.0, 48.167856]], "positions": [[1.430744, 1.430753, 48.167571], [1.430744, 1.430753, 7.954937], [1.430744, 1.430753, 15.910159], [4.292244, 1.430747, 7.955507], [4.292244, 1.430747, 15.910729], [1.430756, 4.292253, 48.167571], [1.430756, 4.292253, 7.954937], [1.430756, 4.292253, 15.910159], [4.292256, 4.292247, 7.955507], [4.292256, 4.292247, 15.910729], [0.000413, 5.722998, 1.988806], [0.000413, 5.722998, 9.944028], [0.000413, 5.722998, 17.89925], [2.861087, 2.861498, 1.988806], [2.861087, 2.861498, 9.944028], [2.861087, 2.861498, 17.89925], [1.430744, 1.430753, 3.977896], [1.430744, 1.430753, 11.933118], [1.430744, 1.430753, 19.88834], [4.292244, 1.430747, 3.977326], [4.292244, 1.430747, 11.932548], [4.292244, 1.430747, 19.88777], [1.430756, 4.292253, 3.977896], [1.430756, 4.292253, 11.933118], [1.430756, 4.292253, 19.88834], [4.292256, 4.292247, 3.977326], [4.292256, 4.292247, 11.932548], [4.292256, 4.292247, 19.88777], [5.722587, 2e-06, 5.966417], [5.722587, 2e-06, 13.921639], [2.861913, 2.861502, 5.966417], [2.861913, 2.861502, 13.921639], [2.861913, 2.861502, 21.876861], [0.0, 0.0, -0.0], [0.0, 0.0, 7.955222], [0.0, 0.0, 15.910444], [2.8615, 2.8615, 7.955222], [2.8615, 2.8615, 15.910444], [0.0, 0.0, 3.977611], [0.0, 0.0, 11.932833], [0.0, 0.0, 19.888055], [2.8615, 2.8615, 3.977611], [2.8615, 2.8615, 11.932833], [2.8615, 2.8615, 19.888055], [2.861495, 5.722999, 1.988806], [2.861495, 5.722999, 9.944028], [2.861495, 5.722999, 17.89925], [5e-06, 2.861499, 1.988806], [5e-06, 2.861499, 9.944028], [5e-06, 2.861499, 17.89925], [2.861505, 1e-06, 5.966417], [2.861505, 1e-06, 13.921639], [5.722995, 2.861501, 5.966417], [5.722995, 2.861501, 13.921639], [5.722995, 2.861501, 21.876861], [1.243903, 1.615774, 23.613406], [1.243903, 1.615774, 31.702943], [1.243903, 1.615774, 39.79248], [4.105403, 1.245726, 24.185084], [4.105403, 1.245726, 32.274621], [4.105403, 1.245726, 40.364158], [4.105403, 1.245726, 0.285839], [1.617597, 4.477274, 23.613406], [1.617597, 4.477274, 31.702943], [1.617597, 4.477274, 39.79248], [4.479097, 4.107226, 24.185084], [4.479097, 4.107226, 32.274621], [4.479097, 4.107226, 40.364158], [4.479097, 4.107226, 0.285839], [0.38416, 0.076092, 25.921629], [0.38416, 0.076092, 34.011166], [0.38416, 0.076092, 42.100703], [2.47734, 2.937592, 25.921629], [2.47734, 2.937592, 34.011166], [2.47734, 2.937592, 42.100703], [1.243903, 1.615774, 28.229853], [1.243903, 1.615774, 36.31939], [1.243903, 1.615774, 44.408927], [4.105403, 1.245726, 27.658174], [4.105403, 1.245726, 35.747711], [4.105403, 1.245726, 43.837248], [1.617597, 4.477274, 28.229853], [1.617597, 4.477274, 36.31939], [1.617597, 4.477274, 44.408927], [4.479097, 4.107226, 27.658174], [4.479097, 4.107226, 35.747711], [4.479097, 4.107226, 43.837248], [5.33884, 5.646908, 21.876861], [5.33884, 5.646908, 29.966398], [5.33884, 5.646908, 38.055935], [5.33884, 5.646908, 46.145472], [3.24566, 2.785408, 29.966398], [3.24566, 2.785408, 38.055935], [3.24566, 2.785408, 46.145472], [0.0, -0.0, 23.899245], [0.0, -0.0, 31.988782], [0.0, -0.0, 40.078319], [2.8615, 2.8615, 23.899245], [2.8615, 2.8615, 31.988782], [2.8615, 2.8615, 40.078319], [2.8615, 2.8615, -0.0], [0.0, -0.0, 27.944014], [0.0, -0.0, 36.033551], [0.0, -0.0, 44.123088], [2.8615, 2.8615, 27.944014], [2.8615, 2.8615, 36.033551], [2.8615, 2.8615, 44.123088], [2.892675, 5.571609, 25.921629], [2.892675, 5.571609, 34.011166], [2.892675, 5.571609, 42.100703], [5.691825, 2.710109, 25.921629], [5.691825, 2.710109, 34.011166], [5.691825, 2.710109, 42.100703], [2.830325, 0.151391, 21.876861], [2.830325, 0.151391, 29.966398], [2.830325, 0.151391, 38.055935], [2.830325, 0.151391, 46.145472], [0.031175, 3.012891, 29.966398], [0.031175, 3.012891, 38.055935], [0.031175, 3.012891, 46.145472]]}, "structure_after_relaxing_A": {"symbols": ["O", "O", "O", "O", "O", "O", "O", "O", "O", "O", "O", "O", "O", "O", "O", "O", "O", "O", "O", "O", "O", "O", "O", "O", "O", "O", "O", "O", "O", "O", "O", "O", "O", "Nb", "Nb", "Nb", "Nb", "Nb", "Nb", "Nb", "Nb", "Nb", "Nb", "Nb", "K", "K", "K", "K", "K", "K", "K", "K", "K", "K", "K", "O", "O", "O", "O", "O", "O", "O", "O", "O", "O", "O", "O", "O", "O", "O", "O", "O", "O", "O", "O", "O", "O", "O", "O", "O", "O", "O", "O", "O", "O", "O", "O", "O", "O", "O", "O", "O", "O", "O", "Sn", "Sn", "Sn", "Sn", "Sn", "Sn", "Sn", "Sn", "Sn", "Sn", "Sn", "Sn", "Sn", "Sr", "Sr", "Sr", "Sr", "Sr", "Sr", "Sr", "Sr", "Sr", "Sr", "Sr", "Sr", "Sr"], "cell": [[5.723, 0.0, 0.0], [0.0, 5.723, 0.0], [0.0, 0.0, 48.167856]], "positions": [[1.403991, 1.410331, 47.95416], [1.430744, 1.430753, 7.954937], [1.392873, 1.415262, 15.901489], [4.292244, 1.430747, 7.955507], [4.256892, 1.448105, 15.922836], [1.409406, 4.33718, 47.946065], [1.430756, 4.292253, 7.954937], [1.393298, 4.309151, 15.900889], [4.292256, 4.292247, 7.955507], [4.256769, 4.276954, 15.922396], [0.059448, 5.725697, 1.971095], [0.000413, 5.722998, 9.944028], [-0.001878, 5.721992, 17.904846], [2.767925, 2.867654, 2.03683], [2.861087, 2.861498, 9.944028], [2.783964, 2.862528, 17.889531], [1.392277, 1.41436, 4.010413], [1.430744, 1.430753, 11.933118], [1.426315, 1.39128, 19.969377], [4.263732, 1.446236, 3.963995], [4.292244, 1.430747, 11.932548], [4.25206, 1.435685, 19.826583], [1.392818, 4.316729, 4.011799], [1.430756, 4.292253, 11.933118], [1.420946, 4.329651, 19.963726], [4.263355, 4.284564, 3.965418], [4.292256, 4.292247, 11.932548], [4.238569, 4.307222, 19.834075], [5.693099, 0.002575, 5.974016], [5.722587, 2e-06, 13.921639], [2.852429, 2.863237, 5.972797], [2.861913, 2.861502, 13.921639], [2.984803, 2.836142, 21.818406], [-0.029553, 0.019432, 0.011627], [0.0, 0.0, 7.955222], [0.160432, 0.000328, 15.907875], [2.8615, 2.8615, 7.955222], [3.018347, 2.862443, 15.912675], [0.162254, 0.005216, 3.998061], [0.0, 0.0, 11.932833], [0.134248, 0.005408, 19.89325], [3.021303, 2.866579, 3.964883], [2.8615, 2.8615, 11.932833], [3.019752, 2.872618, 19.882674], [2.900454, 5.730784, 1.992696], [2.861495, 5.722999, 9.944028], [2.93151, 5.727982, 17.875737], [0.039805, 2.872496, 1.990231], [5e-06, 2.861499, 9.944028], [0.079726, 2.863422, 17.897649], [2.903681, 0.001991, 5.985378], [2.861505, 1e-06, 13.921639], [5.759431, 2.863718, 5.987241], [5.722995, 2.861501, 13.921639], [5.768168, 2.888762, 21.912255], [1.343814, 1.516392, 23.725062], [1.243903, 1.615774, 31.702943], [1.240223, 1.617243, 39.801184], [4.146068, 1.253679, 24.07063], [4.105403, 1.245726, 32.274621], [4.101504, 1.240225, 40.365792], [4.334281, 1.419397, 0.021535], [1.653683, 4.482989, 23.688947], [1.617597, 4.477274, 31.702943], [1.620311, 4.478512, 39.799011], [4.436812, 4.148555, 24.130328], [4.479097, 4.107226, 32.274621], [4.48171, 4.101666, 40.365001], [4.323581, 4.331949, 0.012256], [0.33989, 0.050322, 25.92827], [0.38416, 0.076092, 34.011166], [0.364338, 0.065269, 42.097623], [2.518368, 2.924255, 25.927042], [2.47734, 2.937592, 34.011166], [2.496394, 2.932582, 42.100028], [1.237766, 1.622364, 28.212439], [1.243903, 1.615774, 36.31939], [1.203961, 1.64262, 44.3676], [4.096969, 1.23405, 27.664014], [4.105403, 1.245726, 35.747711], [4.076541, 1.205875, 43.895499], [1.628286, 4.484354, 28.220868], [1.617597, 4.477274, 36.31939], [1.649721, 4.50338, 44.376517], [4.498611, 4.086765, 27.673422], [4.479097, 4.107226, 35.747711], [4.504654, 4.07053, 43.904497], [5.507799, 5.710689, 21.812221], [5.342072, 5.648259, 29.969009], [5.33884, 5.646908, 38.055935], [5.476439, 5.700314, 46.157786], [3.243069, 2.782015, 29.969725], [3.24566, 2.785408, 38.055935], [3.145528, 2.810322, 46.142667], [0.03399, -0.025542, 23.899713], [0.0, 0.0, 31.988782], [-0.003311, -0.002319, 40.074658], [2.856649, 2.849955, 23.905725], [2.8615, 2.8615, 31.988782], [2.863647, 2.859475, 40.075469], [2.859548, 2.879688, 0.004383], [-0.003986, -0.002531, 27.946598], [0.0, 0.0, 36.033551], [0.010832, -0.012883, 44.117706], [2.868736, 2.863306, 27.94709], [2.8615, 2.8615, 36.033551], [2.846264, 2.847454, 44.12224], [2.880807, 5.599895, 25.890242], [2.892675, 5.571609, 34.011166], [2.88699, 5.566869, 42.106013], [5.704565, 2.719753, 25.899114], [5.691825, 2.710109, 34.011166], [5.694458, 2.706173, 42.108269], [2.917319, 0.063942, 21.944853], [2.830261, 0.15259, 29.960822], [2.830325, 0.151391, 38.055935], [2.86589, 0.07104, 46.178146], [0.03241, 3.011948, 29.958366], [0.031175, 3.012891, 38.055935], [-0.010124, 2.930953, 46.18007]]}}, "run_times": ["r²SCAN relaxation of a strained layer in the DFT code, 4 runs (20 atoms): 24 to 40 s each on 16 vCPUs (AMD EPYC, Intel Xeon).", "r²SCAN bands and permittivity of a strained layer in the DFT code, 2 runs (20 atoms): 63 to 104 s each on 16 vCPUs (AMD EPYC, Intel Xeon).", "r²SCAN, HSE06, dielectric-dependent hybrid and spin–orbit levels of a strained layer in the DFT code, 2 runs (20 atoms): 164 to 184 s each on 16 vCPUs (Intel Xeon).", "r²SCAN relaxation of the superlattice (120 atoms): 356 s on 16 vCPUs (Intel Xeon)."]}